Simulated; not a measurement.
{"formula": "K2AgIn3Se6", "space_group": "C2/c", "property": "an insulator's quasiparticle gap, as photoemission measures it", "method": {"name": "G₀W₀, starting from the crystal as relaxed in r²SCAN+rVV10", "program": "dft", "settings": {"start": "HSE06"}, "as_run": ["G₀W₀ from HSE06, by the DFT code, on the structure that r²SCAN+rVV10 relaxed in the DFT code, with the screening's full dependence on frequency and without spin–orbit coupling or phonons."], "by_quantity": ["band gap, least direct gap: G₀W₀ from HSE06"], "in_general": "One step of many-body perturbation theory corrects a starting functional's band edges for screened exchange and correlation. Excitons, phonons and spin–orbit coupling, which usually lower absorption edges, are left out. Started from r²SCAN it averaged 0.1 eV above 24 simple solids' measured gaps, and started from HSE06 0.3, scattering by 0.2. Those tests extrapolated the basis, where this calculation takes the DFT code's correction for it, and their errors needn't hold where compact d or f levels form a band edge. The DFT code calculates the quasiparticle levels. Our own scripts extrapolate them in k-points, apply the DFT code's correction for the incomplete basis, interpolate the corrections onto the crystal's denser bands, and for heavy atoms may estimate spin–orbit coupling from its effect in r²SCAN."}, "notes": ["G₀W₀ from HSE06, by the DFT code, on the structure that r²SCAN+rVV10 relaxed in the DFT code, with the screening's full dependence on frequency and without spin–orbit coupling or phonons."], "caution": "Some of these results are doubtful; see the notes after them.", "structure": {"cell": {"a": 11.674, "b": 11.668, "c": 21.268, "beta": 98.1}, "sites": [["K", "8f", 0.07, 0.1775, 0.0837], ["K", "8f", 0.1545, 0.4504, 0.4163], ["Ag", "4e", 0, 0.0628, 0.25], ["Ag", "4e", 0, 0.5667, 0.25], ["In", "8f", 0.0355, 0.1845, 0.8901], ["In", "8f", 0.2132, 0.4364, 0.6107], ["In", "8f", 0.247, 0.186, 0.75], ["Se", "8f", 0.046, 0.3345, 0.5375], ["Se", "8f", 0.0995, 0.4258, 0.1743], ["Se", "8f", 0.118, 0.0531, 0.6736], ["Se", "8f", 0.1396, 0.2018, 0.3262], ["Se", "8f", 0.1565, 0.0363, 0.9628], ["Se", "8f", 0.1563, 0.317, 0.8267]], "relaxed_in": "r²SCAN+rVV10", "starting_structure": "a calculated one from the Materials Project"}, "values": {"band_gap_by_G₀W₀_from_HSE06_in_eV": 2.81, "least_direct_gap_by_G₀W₀_from_HSE06_in_eV": 2.81, "excess_of_the_least_direct_gap_over_the_band_gap_by_G₀W₀_from_HSE06_in_eV": 0}, "notes_on_the_results": {"notes": ["Band gap by G₀W₀: 2.81 eV, direct, at Γ.", "In HSE06, G₀W₀'s two edge states lie 2.10 eV apart. With bare exact exchange in place of HSE06's exchange and correlation they would lie 7.7 eV apart, so screening takes back 4.9 eV. The quasiparticles' weights Z are 0.78 at the top and 0.82 at the bottom.", "Convergence: 4 k-points, with the screening and the empty bands cut off at 100 eV, give an unconverged 2.60 eV between the final edge states. Extrapolating the mesh, from 2 and 4 points, changes that by +0.07 eV. The DFT code's own correction for the incomplete basis, taken from two further runs on that finer mesh, one without it and one with it and with the program's own choice of bands and screening cutoff, changes those states' separation by +0.15 eV. The numerical error is about ±0.26 eV, mostly from the basis. That error's share from the basis isn't measured for this crystal, but is taken as 40% of the correction, and at least 0.25 eV.", "The compact d levels of Ag converge very slowly with the basis in GW, so where they form a band edge, the gap rests on the DFT code's correction for that basis, and may be off by a few tenths of an eV. Spin–orbit coupling narrows r²SCAN's gap by 0.08 eV."], "on_the_method": {"caveats": ["The compact d levels of Ag converge very slowly with the basis in GW, so where they form a band edge, the gap rests on the DFT code's correction for that basis, and may be off by a few tenths of an eV.", "The numerical error is about ±0.26 eV, mostly from the basis. That error's share from the basis isn't measured for this crystal, but is taken as 40% of the correction, and at least 0.25 eV."], "uncertainty_of_the_calculation": {"band gap": "0.26 eV"}}}, "run_times": {"this_calculation": ["G₀W₀@HSE06 quasiparticle energies with their ground state, 2 runs (48 atoms, 3,600 bands, 100 eV screening cutoff): 3.3 min (2 k-points) and 10 min (4 k-points) on 60 vCPUs (Intel Xeon).", "G₀W₀@HSE06 quasiparticle energies without the basis correction, with their ground state (48 atoms, 4 k-points, 3,600 bands, 100 eV screening cutoff): 8.5 min on 60 vCPUs (Intel Xeon).", "G₀W₀@HSE06 quasiparticle energies with the basis correction, with their ground state (48 atoms, 4 k-points, 2,075 bands, 101 eV screening cutoff): 6.9 min on 60 vCPUs (Intel Xeon).", "r²SCAN single point, 2 runs (48 atoms): 12 s (9 k-points) and 53 s (36 k-points) on 16 vCPUs.", "r²SCAN single point with band energies, 2 runs (48 atoms, 9 k-points): 17 s (bands at 5 k-points) and 55 s (bands at 40 k-points) on 16 vCPUs.", "r²SCAN+SOC single point with band energies (48 atoms, 9 k-points, with a search for the band edges over many further k-points): 7.8 min on 16 vCPUs (Intel Xeon).", "Together these used 31 vCPU-hours."]}}